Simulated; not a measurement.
{"formula": "Bi3ScCr2O12", "space_group": "C2/c", "property": "spin–orbit splittings at the band edges", "method": {"name": "r²SCAN with spin–orbit coupling", "program": "dft", "known_error": "In our tests on 11 semiconductors with no atom heavier than tellurium, r²SCAN's split-off energies were typically 5% under the measured ones (in Carrier and Wei, arXiv:cond-mat/0403409), while its gaps are usually too narrow, and its spin splittings have had only one test against measurement (Sakano et al., arXiv:1205.3005)."}, "notes": ["The bands, and so the gap, were made self-consistent with spin–orbit coupling, with no atom moved.", "The crystal has an inversion, which with time reversal keeps every level twofold, so no band's spins are split.", "Coordinates of k are in the reciprocal axes of the conventional cell."], "structure": {"cell": {"a": 16.437, "b": 11.748, "c": 5.263, "beta": 102.79}, "sites": [["Bi", "4e", 0, 0.1692, 0.25], ["Bi", "8f", 0.1596, 0.3827, 0.4313], ["Sc", "4e", 0, 0.5855, 0.25], ["Cr", "8f", 0.1688, 0.1304, 0.9409], ["O", "8f", 0.0473, 0.3002, 0.5215], ["O", "8f", 0.0854, 0.4756, 0.0881], ["O", "8f", 0.0962, 0.0475, 0.7942], ["O", "8f", 0.1245, 0.2178, 0.1318], ["O", "8f", 0.2056, 0.2022, 0.7254], ["O", "8f", 0.2527, 0.4416, 0.8796]], "relaxed_in": "r²SCAN", "starting_structure": "a guess, made by putting other elements into another crystal's structure, and relaxing or resizing it with learned potentials"}, "values": {"r²SCAN_gap_without_the_coupling_eV": 2.07, "r²SCAN_gap_with_the_coupling_eV": 2.06, "valence_top_at": "near k = (1, 0, −0.38)", "conduction_bottom_at": "zone-boundary point k = (1, 0, 0)", "valence_spin_splitting_meV": 0, "valence_spin_splitting_coefficient_α_eV_Å": 0, "conduction_spin_splitting_meV": 0, "conduction_spin_splitting_coefficient_α_eV_Å": 0}, "ground_state": {"method": "r²SCAN", "program": "dft", "energy_above_hull_meV_per_atom": 0, "magnetic_order": "none"}, "notes_on_the_results": {"notes": ["Without the coupling, neither edge is a threefold level that lies clear of the other bands, so no split-off energy is given.", "The remaining notes are on the crystal's structure and ground state.", "Without spin–orbit coupling, a wide gap in r²SCAN of an oxide of Bi is typically within about 10% of the measured edge of absorption."]}, "run_times": {"this_property": ["r²SCAN+SOC single point with band energies (36 atoms, 24 k-points, with a search for the band edges over many further k-points): 39 s on 16 vCPUs (AMD EPYC)."]}}